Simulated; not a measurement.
{"formula": "Sr2Zn3InGe4", "space_group": "P-4m2", "property": "optical response and colour of a metal", "method": {"name": "r²SCAN", "program": "dft", "known_error": "In our tests on 21 metals, its reflectance near 633 nm missed the measured one by 4 percentage points in the median, but by 19 to 28 in copper, TiN and AuAl₂, and in an earlier test by 38 in VN."}, "notes": ["The spectrum is that of independent particles, without local fields or spin–orbit coupling. The free electrons' damping isn't calculated, but taken as 0.1 eV. The transitions between bands are smeared by 0.1 eV, and their lifetimes, which would smooth peaks and dips, are left out.", "A reflectance is a flat surface's at normal incidence, and the colour is that of its mirror reflection in daylight. They and ε are means over polarisations. The film is free-standing and has that mean ε, and the sunlight is AM1.5G. The sphere is far smaller than the wavelength, and a value for a range is a mean over photon energy.", "The lowest plasmon is taken as the first energy at which ε₁ rises through zero with an ε₂ under 2, or under 5 if that zero is sharp. The strongest peak of energy loss can lie far higher. Over 8 eV ε₁ often grazes zero, so the plasmon can be many eV wide, and another zero could have counted. Its energy hasn't been tested against measurement."], "structure": {"cell": {"a": 4.498, "c": 10.661}, "sites": [["Sr", "2g", 0, 0.5, 0.2646], ["Zn", "1a", 0, 0, 0], ["Zn", "2g", 0, 0.5, 0.6217], ["In", "1b", 0.5, 0.5, 0], ["Ge", "1c", 0.5, 0.5, 0.5], ["Ge", "1d", 0, 0, 0.5], ["Ge", "2g", 0, 0.5, 0.8554]], "relaxed_in": "r²SCAN", "starting_structure": "a calculated one from the Alexandria database"}, "values": {"unscreened_plasma_energy_of_free_electrons_eV": 4.93, "least_unscreened_plasma_energy_over_polarisations_eV": 0.92, "polarisation_of_plasmon_and_onset": "across c", "lowest_plasmon_eV": 13.03, "interband_onset_eV": null, "reflectance_percent": {"450 nm": 55, "550 nm": 54, "633 nm": 53, "650 nm": 53}, "permittivity_at_633_nm": {"ε1": 7.2, "ε2": 24}, "interband_ε2": {"0.5 eV": 15, "0.75 eV": 9.8, "1 eV": 10, "1.25 eV": 12, "1.5 eV": 16, "2 eV": 23, "3 eV": 21, "5 eV": 6.2}, "colour_CIELAB": {"L*": 78, "a*": -1, "b*": -2, "C*": 2}, "sunlight_absorbed_by_an_opaque_piece_percent": 43, "daylight_through_a_10_nm_film_percent": 18, "width_of_hyperbolic_range_eV": 0.77, "absorption_of_a_small_sphere_in_water_um2_per_um3": {"400 to 700 nm": 11, "700 to 1350 nm": 5.7}, "mean_interband_ε2_from_800_to_2500_nm": 12}, "ground_state": {"method": "r²SCAN", "program": "dft", "energy_above_hull_meV_per_atom": 36, "magnetic_order": "none"}, "notes_on_the_results": {"notes": ["The free electrons' plasma energy is 4.93 eV (6.0 across c and 0.9 along c). The plasmon is given for light polarised across c, where the crystal conducts best. That polarisation's ε₁ first rises through zero at 1.44 eV, but with an ε₂ of 15 that is too damped to count as a plasmon. The lowest zero that is sharp, or has little loss, is the plasmon at 13.03 eV.", "Up to 8 eV, the mean ε₂ of the transitions between bands has a local peak of 25 at 2.3 eV. For light polarised across c, the ε₂ of the transitions between bands is already over 1 at 0.3 eV, the lowest energy that is looked at, so no onset is given. A clear window, in which it stays under 1 just above the plasmon, is looked for only where the plasmon lies under 5 eV.", "At 633 nm, depending on the polarisation, it reflects 51% across c and 56% along c, a contrast of 5 points.", "The absorption of a small sphere of it in water has no strong, clear peak between 0.5 and 5 eV, but rises to 72 μm² per μm³ by 5 eV. The sphere's plasmon needs ε₁ near −3.5 and a small ε₂.", "From 0.3 eV, the lowest energy that is looked at, to 1.07 eV the crystal is hyperbolic: ε₁ is negative for one polarisation and positive for another, and in both larger in size than ε₂. The loss matters least at 0.50 eV, where ε is −141 + 46i across c and 29 + 9.3i along c. Its upper end is set by the negative ε₁, and just beyond it ε is −14 + 14i across c."]}, "run_times": {"this_property": ["r²SCAN single point with independent-particle optics (10 atoms, 294 k-points, 147-point k-mesh for the optics, 136 bands, k·p interpolation between the k-points): 81 s on 4 vCPUs (AMD EPYC)."]}}